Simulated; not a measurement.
{"formula": "Ba3SrNb2O9", "space_group": "P-3m1", "property": "spin–orbit splittings at the band edges", "method": {"name": "r²SCAN with spin–orbit coupling", "program": "dft", "known_error": "In our tests on 11 semiconductors with no atom heavier than tellurium, r²SCAN's split-off energies were typically 5% under the measured ones (in Carrier and Wei, arXiv:cond-mat/0403409), while its gaps are usually too narrow, and its spin splittings have had only one test against measurement (Sakano et al., arXiv:1205.3005)."}, "notes": ["The bands, and so the gap, were made self-consistent with spin–orbit coupling, with no atom moved.", "The crystal has an inversion, which with time reversal keeps every level twofold, so no band's spins are split.", "The remaining notes are on the crystal's structure and ground state.", "A real form can lie above another if it is made at high pressure or temperature. DFT can also misrank two forms, as r²SCAN puts rutile above anatase, and hcp Co above bcc.", "In a wide-gap oxide of Ti, V, Nb, Ta, Mo or W, the gap in r²SCAN is typically 0 to 15% below the measured edge of absorption, by our tests."], "values": {"r²SCAN_gap_without_the_coupling_eV": 3.46, "r²SCAN_gap_with_the_coupling_eV": 3.44, "valence_top_at": "A", "conduction_bottom_at": "Γ", "valence_spin_splitting_meV": 0, "valence_spin_splitting_coefficient_α_eV_Å": 0, "conduction_split_off_energy_eV": 0.068, "conduction_spin_splitting_meV": 0, "conduction_spin_splitting_coefficient_α_eV_Å": 0}, "structure": {"cell": {"a": 5.958, "c": 7.644}, "sites": [["Ba", "1a", 0, 0, 0], ["Ba", "2d", "1/3", "2/3", 0.2971], ["Sr", "1b", 0, 0, 0.5], ["Nb", "2d", "1/3", "2/3", 0.8322], ["O", "3e", 0.5, 0, 0], ["O", "6i", 0.1771, 0.8229, 0.7023]], "relaxed_in": "r²SCAN", "starting_structure": "a calculated one from the Materials Project"}, "ground_state": {"method": "r²SCAN", "program": "dft", "energy_above_hull_meV_per_atom": 8, "magnetic_order": "none"}, "notes_on_the_results": {"notes": ["Without the coupling, the valence edge at A has three levels within 77 meV. With it, the second pair of levels there lies 72 meV lower than the first, and the third 85 meV lower. The closest fit to one threefold level has a split-off energy of 18 meV. That doesn't count as a value, since unrelated levels can fit so small an energy by chance.", "Without the coupling, the conduction edge at Γ has three levels within 51 meV. With it, the second pair of levels there lies 52 meV higher than the first, and the third 104 meV higher. That fits one threefold level which the crystal field has split, with a split-off energy of 68 meV, though the levels' orbitals weren't examined.", "The remaining notes are on the crystal's structure and ground state.", "The crystal lies 8 meV per atom above another structure of this formula, a measured one (COD 2020161) in space group P6_3/m."]}, "run_times": {"this_property": ["r²SCAN+SOC single point with band energies (15 atoms, 36 k-points, with a search for the band edges): 3.5 min on 16 vCPUs (AMD EPYC)."]}}